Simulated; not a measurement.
{"formula": "Fe3OF5", "space_group": "P2_1", "property": "band gap", "method": {"name": "HSE06, without phonons or spin–orbit coupling", "program": "dft", "known_error": "In our tests on 44 magnetic insulators of 3d metals, HSE06 missed the measured gap, mostly an edge of absorption, by 0.7 eV on average, and was usually too wide."}, "notes": ["Whether the gap is direct is judged in the zone of the magnetic cell, which is twice as large as the crystal's primitive cell and folds its bands.", "The remaining notes are on the crystal's structure and ground state.", "r²SCAN+U can choose the wrong magnetic order, or give one to a crystal that really has none."], "caution": "The crystal's structure or ground state is in some doubt; see the notes after the results.", "values": {"band_gap_eV": 1.93, "gap_type": "indirect, but nearly direct", "least_direct_gap_eV": 1.95, "sizes_of_the_largest_moments_within_atomic_spheres_μB": {"Fe": 3.85, "O": 0.18}}, "structure": {"cell": {"a": 5.69, "b": 4.686, "c": 7.981, "beta": 91.12}, "sites": [["Fe", "2a", 0.0665, 0, 0.3258], ["Fe", "2a", 0.2566, 0.4903, 0.9852], ["Fe", "2a", 0.4053, 0.9566, 0.6669], ["O", "2a", 0.1977, 0.6705, 0.7548], ["F", "2a", 0.0616, 0.7654, 0.1156], ["F", "2a", 0.1091, 0.1878, 0.5505], ["F", "2a", 0.2892, 0.2666, 0.2276], ["F", "2a", 0.3714, 0.7799, 0.4155], ["F", "2a", 0.443, 0.1649, 0.9014]], "relaxed_in": "r²SCAN+U (U = 2.5 eV on Fe)", "starting_structure": "a calculated one from the Alexandria database"}, "ground_state": {"method": "r²SCAN+U", "program": "dft", "energy_above_hull_meV_per_atom": 44, "band_gap_eV": 1.32, "magnetic_order": "antiferromagnetic"}, "notes_on_the_results": {"notes": ["The remaining notes are on the crystal's structure and ground state.", "Another structure of this formula, one from the Materials Project in space group C2/m, lies 30 meV per atom below the crystal."]}, "run_times": {"this_property": ["HSE06 single point with band energies (36 atoms, 18 k-points, bands at 6 k-points, spin-polarised): 96 s on 32 vCPUs (Intel Xeon)."]}}